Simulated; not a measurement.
{"formula": "LaScAu4", "space_group": "P4/mmm", "property": "Mössbauer parameters", "of": {"nucleus": "197Au"}, "method": {"name": "r²SCAN", "program": "dft", "known_error": "Those of linear gold(I) were 11 to 38% too small, and those of square-planar gold(III) up to 1.9 mm/s off, most of all where the measured one is near zero."}, "notes": ["Spin–orbit coupling is left out, which can move the gradients at and beside Au. In our tests it moved some heavy elements' by next to nothing, and Bi's in Bi₂Se₃ by over half.", "The line was fitted to shifts from −1.47 to +2.45 mm/s, so one outside that range may be further off."], "values": {"sites": {"Au1": {"isomer_shift_mm_per_s": null, "quadrupole_splitting_mm_per_s": -0.92, "Vzz_1e21_V_per_m2": -8.69, "asymmetry": 0, "Vzz_axis": "along c (towards a neighbouring Au)"}, "Au2": {"isomer_shift_mm_per_s": null, "quadrupole_splitting_mm_per_s": -0.38, "Vzz_1e21_V_per_m2": -3.61, "asymmetry": 0, "Vzz_axis": "along c (towards a neighbouring Sc)"}}}, "structure": {"cell": {"a": 3.686, "c": 9.263}, "sites": [["La", "1a", 0, 0, 0], ["Sc", "1d", 0.5, 0.5, 0.5], ["Au", "2g", 0, 0, 0.3483], ["Au", "2h", 0.5, 0.5, 0.1911]], "relaxed_in": "r²SCAN", "starting_structure": "a calculated one from the Alexandria database"}, "ground_state": {"method": "r²SCAN", "program": "dft", "energy_above_hull_meV_per_atom": 87, "magnetic_order": "none"}, "notes_on_the_results": {"notes": ["The parameters are for atoms at rest. Velocities are for the γ ray of 77.3 keV. The splitting has the sign of eQVzz, for the ground level's tabulated quadrupole moment Q of +547 mb (Stone, IAEA, INDC(NDS)-0833, 2021). A site's number counts its element's sites in the structure's order.", "At Au1 the isomer shift comes out as +4.07 mm/s.", "At Au2 the isomer shift comes out as +5.53 mm/s.", "By Löwdin's projections in the DFT code, Au1's d orbitals hold 9.67 electrons, and dxy + dx²−y² − (dxz + dyz)/2 − dz² is +0.02, with z along the axis of Vzz; Au2's d orbitals hold 9.63 electrons, and dxy + dx²−y² − (dxz + dyz)/2 − dz² is +0.03, with z along the axis of Vzz. These counts move charge from anions to cations, so they compare only between sites with like neighbours, and to about 0.03 electron. A positive imbalance makes Vzz more positive, but uneven p orbitals, which aren't counted, often outweigh it.", "The isomer shift is against a source in Pt, from the density at the nucleus by a straight line that is fitted to the measured shifts of 12 sites. It misses those by nearly a fifth of their range, so the shift isn't given as a value."]}, "run_times": {"this_property": ["r²SCAN single point with electric field gradients (6 atoms, 3,072 k-points): 59 s on 4 vCPUs (Intel Xeon).", "r²SCAN single point with electric field gradients on a coarser k-mesh as a check (6 atoms, 1,440 k-points): 21 s on 4 vCPUs (Intel Xeon).", "r²SCAN single point (6 atoms, 726 k-points): 12 s on 4 vCPUs (AMD EPYC).", "Together these used 6.1 vCPU-minutes."]}}